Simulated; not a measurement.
{"formula": "Cu2CdSnTe3Se", "space_group": "Cm", "property": "surface energy and band edges", "of": {"face": "(0 1 0)", "terminations": ["CdSnTeSe, with Cu at 2.06 Å beneath it as cut", "Cu, with 2 Te at 0.11 Å beneath it as cut"]}, "method": {"name": "r²SCAN+rVV10 on a slab, with HSE06 for the band edges that are marked so", "program": "dft", "known_error": "In our tests on ten faces, ionisation energies were on average 0.4 eV off in HSE06 and 0.8 in r²SCAN, and up to 1.1 and 1.7 too low (MgO), and seven faces' affinities 0.3 and 0.4 eV off on average, and up to 0.9 and 1.2; the surface energy is untested."}, "notes": ["The band edges given are the crystal's own.", "The surface stress is rough: in our test on one face of a metal, it went from 0.8 to 1.9 N/m with the mesh and the thickness.", "The cut breaks 1.9 Cd–Te (2.81 Å), 1.9 Cu–Se (2.42 Å), 1.9 Cu–Te (2.58 Å) and 1.9 Sn–Te (2.78 Å) bonds per nm², for the two new faces together.", "The slab's two sides differ, so its energy and stress are their means, and any pair of numbers is in the order of the terminations.", "The slab is bare and stoichiometric. A learned potential (PET-OMat) chose its cut and starting positions, from which r²SCAN+rVV10 relaxed it, with its middle held. A reconstruction may have been missed.", "The remaining notes are on the crystal's structure and ground state.", "r²SCAN+rVV10 puts Cu's and Ag's filled d levels too high, so such a compound's gap is typically 0.6 to 1.1 eV too narrow, and can close.", "With spin–orbit coupling a gap in r²SCAN+rVV10 is usually too narrow, so it needn't be nearer the real one than the gap without."], "caution": "Some of these results are doubtful; see the notes after them.", "values": {"mean_surface_energy_J_per_m2": 0.51, "ionisation_energy_eV": [5.04, 5.26], "electron_affinity_eV": [4.93, 5.15], "ionisation_energy_hse06_eV": [5.29, 5.67], "electron_affinity_hse06_eV": [4.64, 5.03], "work_function_eV": [5.11, 5.33], "mean_tensile_surface_stress_averaged_over_directions_N_per_m": 0.7, "outer_atoms_move_out_from_slab_middle_A": [{"Cd": -0.51, "Sn": 0.35, "Te": 0.06, "Se": -0.03}, {"Cu": -0.66}]}, "structure": {"cell": {"a": 8.645, "b": 8.661, "c": 7.406, "beta": 125.35}, "sites": [["Cu", "4b", 0, 0.2374, 0], ["Cd", "2a", 0.4826, 0, 0.478], ["Sn", "2a", 0.0055, 0, 0.483], ["Te", "2a", 0.6099, 0, 0.2022], ["Te", "4b", 0.1379, 0.2489, 0.7732], ["Se", "2a", 0.1045, 0, 0.2104]], "relaxed_in": "r²SCAN+rVV10", "starting_structure": "a calculated one from the Open Quantum Materials Database", "slab": {"atoms": 40, "thickness_A": 21.7, "surface_cell": {"a": 7.41, "b": 7.45, "gamma": 108.8}}}, "ground_state": {"method": "r²SCAN+rVV10", "program": "dft", "energy_above_hull_meV_per_atom": 25, "magnetic_order": "none"}, "notes_on_the_results": {"notes": ["The slab has no gap, because its faces have states of their own or charge passes between them. Moments or a larger reconstruction could open a gap and lower the energy.", "HSE06 was run on a mesh that is coarse for a slab with no gap, so its band edges are less sure.", "The values leave out spin–orbit coupling, which takes the crystal's gap from 0.11 to 0.00 eV, and can move both band edges. If it inverts the bands, the real face may have states that cross the gap."]}, "run_times": {"this_property": ["The learned potential PET-OMat, first guess at the structure, which DFT may not use (8 atoms): 9 s on 4 vCPUs (Intel Xeon).", "The learned potential PET-OMat, screening and relaxations of candidate slabs, 3 runs (at most 128 atoms): from 44 s (1 face) to 3.0 min (13 faces) on 16 vCPUs, summing to 5.6 min.", "r²SCAN+rVV10 single point, 21 runs: from 27 s (24 atoms, 9 k-points, cell with vacuum) to 9.2 min (64 atoms, 40 k-points, cell with vacuum) on 16 vCPUs, summing to 45 min.", "r²SCAN+rVV10 single point, 4 runs: from 30 s (8 atoms, 150 k-points) to 2.2 min (32 atoms, 25 k-points, cell with vacuum) on 4 vCPUs, summing to 3.8 min.", "r²SCAN+rVV10 relaxation in a fixed cell (24 atoms, 16 k-points, cell with vacuum, 5 steps): 6 s on one H100 GPU.", "r²SCAN+rVV10 relaxation in a fixed cell, 6 runs (cell with vacuum): from 56 s (24 atoms, 9 k-points, 6 steps) to 2.9 min (40 atoms, 25 k-points, 5 steps) on 16 vCPUs (AMD EPYC), summing to 11 min.", "r²SCAN+rVV10 single point with band energies, 2 runs (cell with vacuum): 59 s (32 atoms, 25 k-points, bands at 20 k-points) and 5.1 min (64 atoms, 12 k-points, bands at 17 k-points) on 16 vCPUs (AMD EPYC).", "r²SCAN+rVV10 single point with band energies (8 atoms, 75 k-points, bands at 1 k-point): 10 s on 4 vCPUs (Intel Xeon 6975P-C).", "HSE06 single point with band energies, 2 runs (8 atoms, 75 k-points): 32 s (bands at 5 k-points) and 64 s (bands at 4 k-points) on 16 vCPUs.", "HSE06 single point, 3 runs: from 2.7 min (8 atoms, 75 k-points) to 17 min (24 atoms, 9 k-points, cell with vacuum) on 16 vCPUs (AMD EPYC), summing to 32 min.", "HSE06 single point (48 atoms, 6 k-points, cell with vacuum): 56 min on 32 vCPUs (AMD EPYC).", "Together these used 57 vCPU-hours and 6 s of an H100.", "These runs were for 5 cuts of its faces together."]}}